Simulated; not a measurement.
{"formula": "Bi4MnS7", "space_group": "C2/m", "property": "dielectric response", "method": {"name": "r²SCAN finite displacements for the vibrations and the Born charges, by forces and Berry phases, and PBEsol+U (U = 3.9 eV on Mn) perturbation theory for the electronic permittivity, at 0 K, in its magnetic order and averaged over that order's domains", "program": "dft", "known_error": "In our tests on magnetic insulators, nearly all with a U, PBEsol's electronic permittivity on its own structures was typically 17% above the measured one (17 crystals, whose mean errors ran from 5 to 40%), and in CrN, where it stood in as it does here, both permittivities were about 35% above those of one measured film."}, "notes": ["The indices and the reflectance, at normal incidence, hold well below the gap and above the vibrations, and the polarisability is by Clausius and Mossotti's relation. A single permittivity is a mean over directions, and the single index and the reflectance follow from the mean electronic permittivity. The principal indices are listed lowest first, and the birefringence is their spread.", "Tensors have x along a and y in the plane of a and b, and a Born tensor is that of the atom at its site's listed position, with a row for each direction of the field. An element's sites are numbered in the structure's order.", "The listed frequencies are harmonic, at Γ and transverse, with each degenerate set given once. Stability away from Γ wasn't calculated.", "The remaining notes are on the crystal's structure and ground state.", "A non-collinear magnetic order, of which none was calculated, may be lower.", "The ground state's two gaps alone don't show whether spin–orbit coupling has inverted the bands.", "Without spin–orbit coupling, the gap in r²SCAN of a compound of Pb, Bi or Po can be far wider than the real one, as it is in PbTe and Bi₂Te₃.", "With spin–orbit coupling a gap in r²SCAN is usually too narrow, unless the bands are inverted, so it needn't be nearer the real one than the gap without.", "r²SCAN can choose the wrong magnetic order, or give one to a crystal that really has none."], "caution": "Some of these results are doubtful; see the notes after them.", "values": {"static_permittivity": 103, "electronic_permittivity": 13.0, "ionic_permittivity": 90.4, "refractive_index": 3.61, "principal_refractive_indices": [3.292, 3.578, 3.937], "birefringence": 0.645, "reflectance_below_the_gap": 0.321, "electronic_polarisability_Å3_per_formula_unit": 57.0, "static_permittivity_tensor": [[82.2, 0, 8.9], [0, 196, 0], [8.9, 0, 32.7]], "electronic_permittivity_tensor": [[12.8, 0, 0.3], [0, 15.5, 0], [0.3, 0, 10.9]], "born_charges_e": [{"site": "Bi1", "mean": 5.79, "tensor": [[6.11, 0, 1.46], [0, 6.97, 0], [0.56, 0, 4.3]]}, {"site": "Bi2", "mean": 4.71, "tensor": [[3.86, 0, -0.28], [0, 6.19, 0], [0.45, 0, 4.09]]}, {"site": "Mn", "mean": 2.89, "tensor": [[3.82, 0, -0.77], [0, 2.93, 0], [-0.73, 0, 1.92]]}, {"site": "S1", "mean": -4.22, "tensor": [[-4.67, 0, 1.24], [0, -6.39, 0], [1.22, 0, -1.6]]}, {"site": "S2", "mean": -3.1, "tensor": [[-2.92, 0, -0.85], [0, -3.63, 0], [-1.28, 0, -2.74]]}, {"site": "S3", "mean": -3.75, "tensor": [[-3.67, 0, -0.27], [0, -4.49, 0], [0.3, 0, -3.07]]}, {"site": "S4", "mean": -3.0, "tensor": [[-2.95, 0, -0.29], [0, -3.31, 0], [-0.27, 0, -2.74]]}], "infrared_active_frequencies_cm-1": [21, 25, 42, 63, 66, 71, 96, 97, 103, 154, 177, 212, 217, 242, 248, 271, 287, 296], "permittivity_that_each_adds": [11.6, 1.92, 3.47, 13.0, 0.05, 43.3, 4.86, 2.42, 4.28, 3.03, 0.19, 1.8, 0.14, 0.06, 0.12, 0.15, 0.04, 0.06], "other_optical_frequencies_cm-1": [29, 58, 62, 80, 83, 117, 165, 170, 190, 192, 208, 237, 256, 270, 281], "highest_polar_longitudinal_frequency_cm-1": 305}, "structure": {"cell": {"a": 12.923, "b": 3.978, "c": 11.99, "beta": 104.75}, "sites": [["Bi", "4i", 0.1204, 0, 0.4257], ["Bi", "4i", 0.3198, 0, 0.1595], ["Mn", "2a", 0, 0, 0], ["S", "2d", 0, 0.5, 0.5], ["S", "4i", 0.0317, 0, 0.8051], ["S", "4i", 0.2566, 0, 0.6403], ["S", "4i", 0.3516, 0, 0.9524]], "relaxed_in": "r²SCAN", "starting_structure": "a measured one from the Crystallography Open Database"}, "ground_state": {"method": "r²SCAN", "program": "dft", "energy_above_hull_meV_per_atom": 7, "magnetic_order": "antiferromagnetic"}, "notes_on_the_results": {"notes": ["Perturbation theory here doesn't take r²SCAN with spin, so the electronic permittivity is PBEsol+U's, on the same structure. HSE06 gave no electronic permittivity. The response to a field didn't converge with the k-points of our usual mesh, and no finer one was run. So PBEsol stood in for HSE06, with a U of 3.9 eV on Mn. In our tests PBEsol+U's value was 8 to 34% above HSE06's in seven magnets, and 81% in one with a narrow gap, so it doesn't compare well with another crystal's in HSE06.", "Of the 90.4 that the ions add to the mean permittivity, 43.3 comes from the vibration at 71 cm⁻¹ (kinetic energy 79% S and 20% Bi), 13.0 from that at 63 cm⁻¹ (66% S and 34% Bi) and 11.6 from that at 21 cm⁻¹ (81% Bi and 14% S). The polar vibrations' mean frequency, weighted by what each adds and taken over inverse squares, is 45 cm⁻¹.", "The lowest optical vibration's kinetic energy is 81% Bi and 14% S, and the highest one's 87% S.", "Spin–orbit coupling more than halves the gap in r²SCAN, so these values, which leave it out, may be far off.", "With so narrow a gap the electronic permittivity can be far off.", "The structure's symmetry forbids piezoelectricity.", "For comparison, the crystal was relaxed again and calculated wholly in PBEsol, with a U of 3.9 eV on Mn. Its volume there is 3.9% smaller. That gives a mean electronic permittivity of 14.18 and no firm static one, with the lowest vibration at 8 cm⁻¹. That relaxation, and any run in PBEsol with phonons or Berry phases, count in this record's times, but not in its values."]}, "run_times": {"this_property": ["r²SCAN finite-difference Γ-point phonons with their ground state, 2 runs (24 atoms, spin-polarised): 56 min (40 k-points) and 2.7 h (168 k-points) on 16 vCPUs.", "r²SCAN single point with Berry-phase polarisation, 37 runs (24 atoms, 90 k-points, spin-polarised): 3.6 to 8.9 min each on 16 vCPUs (AMD EPYC), summing to 4.0 h.", "HSE06 single point (24 atoms, 18 k-points, spin-polarised): 53 s on 16 vCPUs (AMD EPYC).", "HSE06 DFPT permittivity and Born charges with their ground state (24 atoms, 18 k-points, spin-polarised): 78 min on 32 vCPUs (AMD EPYC).", "PBEsol+U single point, 3 runs (24 atoms, spin-polarised): from 8 s (18 k-points) to 23 s (80 k-points) on 16 vCPUs (AMD EPYC), summing to 50 s.", "PBEsol+U single point with band energies, 6 runs (24 atoms, 80 k-points, spin-polarised): from 21 s (bands at 15 k-points) to 60 s (bands at 93 k-points) on 16 vCPUs (AMD EPYC), summing to 4.1 min.", "PBEsol+U DFPT permittivity and Born charges with their ground state (24 atoms, 40 k-points, 480-point k-mesh for the field's response in a reduced basis, spin-polarised): 36 min on 32 vCPUs (Intel Xeon).", "PBEsol+U relaxation (24 atoms, 18 k-points, spin-polarised, 7 steps): 17 s on 16 vCPUs (AMD EPYC).", "PBEsol+U DFPT Γ-point phonons, permittivity and Born charges with their ground state (24 atoms, 48 k-points, 480-point k-mesh for the field's response in a reduced basis, spin-polarised): 1.9 h on 32 vCPUs (Intel Xeon).", "PBEsol+U DFPT Γ-point phonons with their ground state (24 atoms, 168 k-points, spin-polarised): 4.1 h on 32 vCPUs (AMD EPYC).", "Together these used 375 vCPU-hours."]}}